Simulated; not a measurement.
{"formula": "LaBiO3", "space_group": "R-3", "property": "elastic stiffness", "method": {"name": "r²SCAN, from the stresses under strains of about 1% with the atoms relaxed, at 0 K", "program": "dft", "known_error": "In our tests of r²SCAN on semiconductors and insulators without moments, the bulk modulus was typically 6% from the measured one (167 crystals), and the shear modulus 4%, mostly too high (57)."}, "notes": ["The constants are the independent ones, in Voigt's notation, with x along a and y in the plane of a and b.", "The first three moduli are a polycrystal's, as Hill's means of Reuss's and Voigt's bounds, and they give the sound speeds and the Debye temperature. The hydrostatic bulk modulus is a single crystal's, in the limit of zero pressure. The minimum conductivity is Cahill's estimate of what vibrations alone would carry in the same solid fully disordered, at high temperature, and isn't the crystal's.", "An elastically stable crystal can still have unstable vibrations.", "The values leave out spin–orbit coupling.", "The remaining notes are on the crystal's structure and ground state.", "With spin–orbit coupling a gap in r²SCAN is usually too narrow, so it needn't be nearer the real one than the gap without."], "caution": "Some of these results are doubtful; see the notes after them.", "structure": {"cell": {"a": 6.328, "c": 14.963}, "sites": [["La", "6c", 0, 0, 0.1304], ["Bi", "6c", 0, 0, 0.3525], ["O", "18f", 0.0354, 0.2782, 0.7429]], "relaxed_in": "r²SCAN", "starting_structure": "a calculated one from the Alexandria database"}, "values": {"bulk_modulus_GPa": 54.0, "shear_modulus_GPa": 25.0, "young_modulus_GPa": 64.9, "poisson_ratio": 0.3, "elastically_stable": true, "elastic_constants_GPa": {"C11": 127, "C12": 81.9, "C13": 20.7, "C33": 56.8, "C44": 30.1, "C14": -10.4, "C15": -7.9}, "density_g_per_cm3": 7.6, "hydrostatic_bulk_modulus_GPa": 45.9, "bulk_modulus_bounds_GPa": [45.9, 62.0], "shear_modulus_bounds_GPa": [20.8, 29.1], "universal_anisotropy_index": 2.3, "bulk_over_shear_modulus": 2.16, "young_moduli_along_x_y_z_GPa": [57.8, 57.8, 52.7], "linear_compressibilities_along_x_y_z_per_TPa": [3.28, 3.28, 15.2], "longitudinal_sound_speed_km_per_s": 3.39, "transverse_sound_speed_km_per_s": 1.81, "mean_sound_speed_km_per_s": 2.02, "debye_temperature_K": 233, "minimum_lattice_thermal_conductivity_W_per_m_K": 0.58}, "ground_state": {"method": "r²SCAN", "program": "dft", "energy_above_hull_meV_per_atom": 84, "magnetic_order": "none"}, "notes_on_the_results": {"notes": ["The crystal is so anisotropic that its polycrystal's shear modulus, and what follows from that, is only a rough guide.", "The remaining notes are on the crystal's structure and ground state.", "Another structure of this formula, one built by analogy with a form of LaAsO₃, in space group P2_1/m, lies 5 meV per atom below the crystal.", "Without spin–orbit coupling, a wide gap in r²SCAN of an oxide of Bi is typically within about 10% of the measured edge of absorption."]}, "run_times": {"this_property": ["r²SCAN relaxation in a fixed cell for the elastic constants, 5 runs (10 atoms, 5×5×5 k-mesh): from 5 s (1 step) to 19 s (6 steps) on 16 vCPUs (AMD EPYC), summing to 74 s."]}}